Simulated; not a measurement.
{"guest": "Al", "face": "NiAl(100)", "about": "Al in place of Ni, from the face inwards. That bears on whether it gathers at the face of a growing film of NiAl, or is buried in it. The face was cut from the crystal with a = 2.88 Å, with Al outermost.", "method": "Plane-wave PAW DFT in VASP 6.6.1, with its usual datasets at 450 eV. rev-vdW-DF2 made the structures, from the proposals of the learned potential PET-MAD. RPBE, BEEF-vdW and r²SCAN+rVV10 are single points on those, with all lengths scaled to each one's own lattice. The face is an ideal one, in a small cell with no other defect, and energies are electronic unless they say otherwise. The slab is Al40Ni32, 11.5 Å thick with its lowest 24 atoms held, in a cell of 0.66 nm² by 25 Å. Its k-mesh is 3×3 for structures and 4×4 shifted for energies, which are extrapolated from a Gaussian smearing of 0.2 eV, and have a dipole correction. The slab's runs have no spin, and each state was tested for a magnet from one start in rev-vdW-DF2. Against rev-vdW-DF2's, lengths are +1.3% in RPBE, +0.7% in BEEF-vdW, -0.7% in r²SCAN+rVV10. The guest is counted from solid Al, and the atom that it replaces from ferromagnetic solid Ni, which needn't be in equilibrium with this compound.", "search": "One Ni atom was replaced in each of 2 of its planes. At each site, PET-MAD relaxed 32 starts up to 1.5 Å off the site, and DFT the lowest one or two that stayed within 2.4 Å of it and left the other atoms on theirs. Any structure in which whole planes of the film had slid was set aside, even if lower, since these values are for the unfaulted film. The guest may be lower between the atoms, on top of the face, or where a neighbour has filled the site, none of which is sought here, and nor is any barrier.", "known_errors": ["Our check against measurements, mostly quoted ones, had only lone atoms in pure metals, with no halogen and only two on a lattice site. It added the interstitials' zero-point energies. For the deepest H's energy against the enthalpy of solution in the bulk, in 14 cases (H), rev-vdW-DF2 was off by a mean 0.11 eV (24% of their mean size), and by 21% in the changes between them, which met our mark. The first figure is 42% in RPBE, 52% in BEEF-vdW and 23% in r²SCAN+rVV10. For the face's state against the deepest, beside the enthalpy of segregation, in 15 cases (C, S, Si and H), rev-vdW-DF2 was off by a mean 0.29 eV (23% of their mean size), and by 56% in the changes between them, which missed our mark. The first figure is 25% in RPBE, 25% in BEEF-vdW and 30% in r²SCAN+rVV10. Those on a lattice site were off by 0.70 eV (50%) and 0.75 eV (79%), against measurements that we had marked beforehand as weak.", "In random samples, the differences between a case's states and tops moved by a mean 0.01 eV (1% of their mean size) and at most 0.10 eV, in 174 cases, with two more k-points each way in rev-vdW-DF2. Lone atoms' formation energies then moved by a mean 0.01 eV (1% of their mean size) and at most 0.14 eV, in 171 cases. The Bader charges' grid wasn't tested.", "Our DFT code, a second code with its own datasets, differed on the energies between states and tops by a mean 0.02 eV (1% of their mean size) and at most 0.14 eV, in 122 cases, and in r²SCAN+rVV10 by a mean 0.02 eV (1% of their mean size) and at most 0.15 eV, in 122 cases. It didn't repeat the formation energies.", "On lattice sites, a larger slab moved those differences in rev-vdW-DF2 by a mean 0.11 eV (13% of their mean size) and at most 0.53 eV, in 18 cases, and the formation energies by a mean 0.09 eV (5% of their mean size) and at most 0.59 eV, in 20 cases.", "Between the atoms, a larger slab moved those differences in rev-vdW-DF2 by a mean 0.08 eV (4% of their mean size) and at most 0.37 eV, in 9 cases, and the formation energies by a mean 0.05 eV (4% of their mean size) and at most 0.20 eV, in 9 cases.", "With three times the starts, on the same potential, 1 of 119 states and 1 of 15 tops were new or over 0.05 eV lower."], "sites": [{"site_under_the_outermost_atoms_Å": 1.4, "the_guest_lies": "in the site", "formation_energy_eV": {"rev-vdW-DF2": 1.62, "RPBE": 1.53, "BEEF-vdW": 1.58, "r²SCAN+rVV10": 1.76, "range": "0.23 eV, 14% of their mean size", "signs": "agree"}, "energy_over_that_at_4.3_Å_eV": {"rev-vdW-DF2": -0.14, "RPBE": -0.11, "BEEF-vdW": -0.1, "r²SCAN+rVV10": -0.01, "range": "0.13 eV, of values near zero", "signs": "too near zero to tell"}, "in_rev-vdW-DF2": {"move_off_the_site_Å": 0.15, "height_over_the_clean_face's_outermost_atoms_Å": -1.21, "nearest_neighbours_Å": {"Ni": [2.55, 2.55, 2.97, 3.01, 3.03], "Al": [2.63, 2.63, 2.63, 2.63, 2.67, 2.67, 2.68, 2.68]}, "bader_charge_e": 0.61, "largest_move_of_a_film_atom_Å": 0.4, "it_and_its_neighbours_Å": "Al 0.00 0.00 -1.21; Ni 1.81 1.79 -1.16; Ni -1.80 -1.81 -1.16; Al -2.18 0.19 0.24; Al -0.19 2.18 0.24; Al 2.19 -0.21 0.22; Al 0.21 -2.19 0.22; Al -0.01 2.09 -2.88; Al -2.09 0.01 -2.88; Al 0.03 -2.10 -2.87; Al 2.10 -0.03 -2.87; Ni -2.09 2.09 -1.47; Ni 2.12 -2.12 -1.48; Ni 0.01 -0.01 -4.24"}}, {"site_under_the_outermost_atoms_Å": 4.3, "the_guest_lies": "in the site", "formation_energy_eV": {"rev-vdW-DF2": 1.76, "RPBE": 1.64, "BEEF-vdW": 1.68, "r²SCAN+rVV10": 1.77, "range": "0.13 eV, 8% of their mean size", "signs": "agree"}, "in_rev-vdW-DF2": {"move_off_the_site_Å": 0.13, "height_over_the_clean_face's_outermost_atoms_Å": -4.18, "nearest_neighbours_Å": {"Ni": [2.56, 2.81, 2.81, 2.81, 2.81, 2.92], "Al": [2.63, 2.63, 2.63, 2.63, 2.63, 2.63, 2.63, 2.63]}, "bader_charge_e": 0.32, "largest_move_of_a_film_atom_Å": 0.28, "it_and_its_neighbours_Å": "Al 0.00 0.00 -4.18; Ni 0.00 0.00 -1.61; Al -2.20 0.00 -2.73; Al 0.00 -2.20 -2.73; Al 2.20 0.00 -2.73; Al 0.00 2.20 -2.73; Al 0.00 -2.10 -5.77; Al 2.10 0.00 -5.77; Al 0.00 2.10 -5.77; Al -2.10 0.00 -5.77; Ni 1.99 -1.99 -4.26; Ni 1.99 1.99 -4.26; Ni -1.99 1.99 -4.26; Ni -1.99 -1.99 -4.26; Ni 0.00 0.00 -7.10"}}], "doubts": ["Some of these results are doubtful; see the notes after them."], "notes_on_the_results": {"doubts": ["The clean slab may be a magnet, as its test with spin gave no usable energy."]}, "run_times": ["rev-vdW-DF2 single points on a crystal at several volumes in VASP, 3 runs (1 to 2 atoms): 356 to 381 s each on 16 vCPUs (AMD EPYC).", "RPBE single points on a crystal at several volumes in VASP, 3 runs (1 to 2 atoms): 19 to 41 s each on 16 vCPUs (AMD EPYC).", "BEEF-vdW single points on a crystal at several volumes in VASP, 3 runs (1 to 2 atoms): 347 to 385 s each on 16 vCPUs (AMD EPYC).", "r²SCAN+rVV10 single points on a crystal at several volumes in VASP, 3 runs (1 to 2 atoms): 86 to 106 s each on 16 vCPUs (AMD EPYC).", "a search with the learned potential PET-MAD, 3 runs (72 atoms): 48 to 71 s each on 16 vCPUs (AMD EPYC, Intel Xeon).", "rev-vdW-DF2 relaxation of a slab in VASP, with the learned potential PET-MAD choosing the steps, 4 runs (72 atoms): 341 to 618 s each on 16 vCPUs (AMD EPYC, Intel Xeon).", "rev-vdW-DF2 single point on a slab in VASP, with Bader's charges by critic2, 3 runs (72 atoms): 369 to 548 s each on 16 vCPUs (AMD EPYC, Intel Xeon).", "RPBE, BEEF-vdW and r²SCAN+rVV10 single points on a slab in VASP, 3 runs (72 atoms): 1,315 to 2,712 s each on 16 vCPUs (AMD EPYC, Intel Xeon).", "rev-vdW-DF2 test for spin in VASP, 3 runs (72 atoms): 5,121 to 8,212 s each on 16 vCPUs (AMD EPYC)."]}